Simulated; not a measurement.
{"formula": "CaCu2O4", "space_group": "Pmna", "property": "effective masses", "method": {"name": "r²SCAN without spin–orbit coupling or phonons, as the bare bands' conductivity masses, averaged over each edge's carriers at 300 K", "program": "The DFT code and BoltzTraP2 26.3.1"}, "notes": ["A carrier's mass is the harmonic mean over directions.", "The distance to the next band is the least at one k-point, among the states within 0.1 eV of the edge.", "Coordinates of k are in the reciprocal axes of the conventional cell.", "The remaining notes are on the crystal's structure and ground state.", "In our tests on oxides and fluorides of Cu or Ag that is beyond divalent, the gap in r²SCAN was typically 45 to 65% narrower than HSE06's, which may itself be too wide."], "caution": "Some of these results are doubtful; see the notes after them.", "structure": {"cell": {"a": 5.255, "b": 3.939, "c": 8.232}, "sites": [["Ca", "2a", 0, 0, 0], ["Cu", "4h", 0, 0.3242, 0.3596], ["O", "4f", 0.2681, 0.5, 0], ["O", "4g", 0.25, 0.0998, 0.25]], "relaxed_in": "r²SCAN", "starting_structure": "a calculated one from the Alexandria database"}, "values": {"electron_mass_mₑ": 1.6, "electron_masses_by_direction_mₑ": {"along a": 0.75, "along c": 2.2, "along b": 27}, "electron_density_of_states_mass_mₑ": 4.6, "effective_density_of_conduction_states_at_300_K_per_cm3": 2.5e+20, "conduction_bottom_at": "near k = (0.4, 0, 0)", "distance_to_the_next_conduction_band_eV": 0.0, "hole_mass_mₑ": 3.6, "hole_masses_by_direction_mₑ": {"along a": 2.0, "along b": 3.1, "along c": 38}, "hole_density_of_states_mass_mₑ": 7.4, "effective_density_of_valence_states_at_300_K_per_cm3": 5.1e+20, "valence_top_at": "zone-boundary point k = (0.5, 0, 0)", "distance_to_the_next_valence_band_eV": 0.0}, "ground_state": {"method": "r²SCAN", "program": "dft", "energy_above_hull_meV_per_atom": 47, "magnetic_order": "none"}, "notes_on_the_results": {"notes": ["Two bands meet at the valence top.", "HSE06 puts the valence top at zone-boundary point k = (0, 0.5, 0), so the holes' masses may differ from these.", "The gap of these bands, 1.16 eV, is well under HSE06's with spin–orbit coupling, 2.49, but HSE06 can overstate the gaps of such compounds, so either may be the nearer.", "The remaining notes are on the crystal's structure and ground state.", "The crystal lies 47 meV per atom above another structure of this formula, one from the Materials Project in space group I4_1/a."], "on_the_method": {"known_error": "We have no test on bands as narrow as its holes', whose masses depend strongly on the functional, and whose real carriers often hop as small polarons."}}, "run_times": {"this_property": ["r²SCAN single point with band energies, 2 runs (14 atoms, 48 k-points): 7 s (bands at 1 k-point) and 16 s (bands at 64 k-points) on 4 vCPUs (AMD EPYC).", "r²SCAN single point with band energies, 5 runs (14 atoms, 48 k-points): from 8 s (bands at 274 k-points) to 12 s (bands at 320 k-points) on 16 vCPUs (AMD EPYC), summing to 49 s.", "BoltzTraP2, band interpolation and Boltzmann transport (14 atoms, 7 bands, 805 irreducible k-points): 33 s on 4 vCPUs (AMD EPYC).", "Together these used 17 vCPU-minutes."]}}